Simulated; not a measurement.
{"property": "XPS core-level shifts at a defect", "host": "zircon, ZrSiO₄", "formula": "ZrSiO4", "space_group": "I4_1/amd", "defect": "La on a site of Zr next to a vacancy of O", "symbol": "La_Zr–v_O(-1)", "charge": -1, "series": ["Core-level shifts of the host's atoms around a guest on a site of Zr next to a vacancy of O in zircon, ZrSiO₄"], "method": "Every value is calculated by DFT, and not measured, in the plane-wave PAW program VASP 6.6.1. The cell has 180 sites, on a lattice from r²SCAN in our DFT code, with one mean-value k-point, a cutoff of 410 eV and the PAW files La, O, Si_GW and Zr_sv. The start is the lowest state of this charge in an earlier search of many sites, shapes and spins, in r²SCAN and HSE06. Its relaxation is in the meta-GGA r²SCAN, as a closed shell. That state's bonds, charges and core levels are used to choose at most three atoms, within 5.5 Å of the defect. On that structure, r²SCAN, the screened hybrid HSE06 and the GGA PBEsol give each one's binding energy as the difference of two total energies (ΔSCF), without and with a whole core hole. Its electron leaves the cell, the valence electrons relax, and the atoms and the other core electrons are held. The hole has no spin, and there is no spin–orbit coupling. Such an energy holds a constant of the PAW file, so only its shift is given, from a reference in the same supercell. Our own code aligns each cell with the perfect one by its far atoms' core levels, and takes out the potential of a charged defect's images, as Kumagai and Oba's point charges (Phys. Rev. B 89, 195205) in the crystal's calculated static permittivity. Bader charges are from critic2, with the smooth valence density summed in the whole density's basins, so they can differ from all-electron ones. The warm-ups start from neutral atoms' density, which in a charged cell draws a harmless warning from VASP's mixer (BRMIX).", "definitions": "A positive shift is to a higher binding energy. It's that between two peaks of one sample, with one Fermi level, in the limit of few defects. A defect that moves the Fermi level also moves all the peaks together, which isn't counted. A charged defect's own potential is counted, with no screening by free carriers or by a nearby defect of the other sign. The initial-state part is from the Kohn–Sham core level in the ground state, and the screening part is the rest, which is negative where the electrons screen the hole better than at the reference. The final state is the one that an SCF with a closed shell reached, and there are no satellites, widths or intensities. Few atoms lie beside a dilute defect, so a shift doesn't show that its peak could be seen. A small v is a vacancy.", "lab_check": "This method missed its lab check, whose mark was a mean miss of 25%. On 36 shifts of a host's atom with one or two known bonds changed, r²SCAN's mean miss was 0.63 eV, or 56% of the measured shifts' mean size (59% in HSE06 and 52% in PBEsol). Of the 34 that were measured at 0.3 eV or more, it gave 33 the right sign and 1 almost no shift, but it gave the smaller shift of Si–H in silicon the wrong sign. All are lines of O, C, Si, Ge or As, so no metal's line was checked, and none was measured at a lone defect in a bulk crystal. They are of the same bond at a surface, at an interface or in a film, where its strain, screening and charge differ. Our shift was too large in 13 of the 14 where our defect was charged (mostly O–H), and too small in 15 of the 22 where it was neutral. On 6 shifts between two forms of a guest, mostly in heavily doped or implanted samples, r²SCAN's mean miss was 2.55 eV (89%), with every sign right. Most of that miss is from two shifts in SiO₂ between forms of opposite charge, which it made about 2.5 times too large.", "known_error": "In our tests in r²SCAN, a cell about twice as large moved 35 shifts at 16 charged defects by a mean 0.02 eV (1.5% of their mean size) and at most 0.08, and 12 shifts at 6 neutral ones by a mean 0.04 eV (6%) and at most 0.15, at a deep defect in silicon. A cutoff of 600 eV with harder PAW files for the light elements moved 20 shifts by a mean 0.01 eV (0.7%). Like atoms' core levels in the perfect cells differ by up to 0.04 eV, and mostly by under 0.01, so a shift of under 0.1 eV means little. Searching 61 defects again, with three times the random moves, found a lower state at 7 of their 183 stable charges (4%).", "notes": ["Any electrons in the empty site are counted in its neighbours' Bader charges, and can be shared out unevenly among like atoms, so only their sum is reliable.", "La's own line isn't given, as charge that falls into its 4f shell splits that line.", "In our tests on a few gas molecules, the frozen core of this PAW file for Si made Si 2p shifts about 10% larger than all-electron ΔSCF's in PySCF with bonds to F or Cl, and about 20% with bonds to O."], "lines": [{"line": "O 1s", "atom": "O6", "which": "the O whose bonds the defect changes most, or one of several such, which is on or near a site of its own, 2.4 Å from the nearest part of the defect", "neighbours_in_r²SCAN": "1 Si at 1.61 Å, 1 Zr at 2.17 Å and 1 La at 2.36 Å", "Bader_charge_in_r²SCAN_e": -1.49, "against": "the line of O in the perfect crystal", "shift_eV": {"r²SCAN": -0.65, "HSE06": -0.67, "PBEsol": -0.63}, "agreement_between_methods": "The three methods agree on the sign. They span 0.04 eV, or 6% of their mean size.", "parts_in_r²SCAN_eV": {"initial_state": -0.71, "screening": 0.06}, "alignment_and_images_included_in_r²SCAN_eV": -0.2, "reference_sites_in_r²SCAN": [{"neighbours": "1 Si at 1.62 Å and 2 Zr at 2.13 to 2.28 Å", "Bader_charge_e": -1.48}]}, {"line": "Si 2p", "atom": "Si2", "which": "the Si whose bonds the defect changes most, or one of several such, which is on or near a site of its own, 1.5 Å from the nearest part of the defect", "neighbours_in_r²SCAN": "3 O at 1.67 to 1.69 Å", "Bader_charge_in_r²SCAN_e": 1.88, "against": "the line of Si in the perfect crystal", "shift_eV": {"r²SCAN": -1.57, "HSE06": -1.53, "PBEsol": -1.37}, "agreement_between_methods": "The three methods agree on the sign. They span 0.20 eV, or 13% of their mean size.", "parts_in_r²SCAN_eV": {"initial_state": -0.94, "screening": -0.63}, "alignment_and_images_included_in_r²SCAN_eV": -0.21, "reference_sites_in_r²SCAN": [{"neighbours": "4 O at 1.62 Å", "Bader_charge_e": 3.19}]}, {"line": "Zr 3d", "atom": "Zr5", "which": "the Zr whose bonds the defect changes most, or one of several such, which is on or near a site of its own, 2.3 Å from the nearest part of the defect", "neighbours_in_r²SCAN": "7 O at 2.09 to 2.28 Å", "Bader_charge_in_r²SCAN_e": 2.63, "against": "the line of Zr in the perfect crystal", "shift_eV": {"r²SCAN": -0.8, "HSE06": -0.82, "PBEsol": -0.76}, "agreement_between_methods": "The three methods agree on the sign. They span 0.06 eV, or 8% of their mean size.", "parts_in_r²SCAN_eV": {"initial_state": -0.43, "screening": -0.37}, "alignment_and_images_included_in_r²SCAN_eV": -0.21, "reference_sites_in_r²SCAN": [{"neighbours": "8 O at 2.13 to 2.28 Å", "Bader_charge_e": 2.75}]}], "structure_in_r²SCAN": {"shape": "One La lies on an 8-fold site of Zr, with 7 O at 2.32 to 2.49 Å. A 3-fold site of O is empty, 2.02 Å from the La.", "largest_force_eV_per_Å": 0.03, "triplet_above_the_closed_shell_at_this_structure_and_k_point_eV": 2.8, "nearest_and_most_shifted_atoms": {"columns": "atom, x, y and z (Å from the defect's middle), Bader charge (e), and initial-state shift (eV; O 1s, Si 2p and Zr 3d) from its own site in the perfect crystal, or for one of the defect's own atoms from its reference", "rows": ["La1 0.001 -0.991 -0.195 +2.16 –", "Si2 0.002 2.084 1.152 +1.88 -0.94", "O3 2.278 -1.105 -0.606 -1.49 -0.67", "O4 -2.277 -1.099 -0.607 -1.49 -0.67", "Zr5 0.002 2.287 -1.755 +2.63 -0.43", "O6 -0.006 -3.321 0.161 -1.49 -0.71", "O7 0.002 0.233 -2.284 -1.51 -0.41", "O8 1.294 -1.089 1.873 -1.50 -0.52", "O9 -1.294 -1.091 1.873 -1.50 -0.52", "O10 -0.001 3.444 0.189 -1.49 -0.39", "O11 0.003 -2.346 -2.287 -1.50 -0.58", "O12 -1.206 2.209 2.320 -1.47 -0.44", "O13 1.211 2.212 2.322 -1.47 -0.42", "O14 -2.081 2.180 -1.300 -1.49 -0.09", "O15 2.082 2.178 -1.299 -1.49 -0.10", "Si16 0.000 -1.104 2.841 +3.19 -0.43"]}, "primitive_cell_Å": ["3.3114 3.3114 2.9940", "-3.3114 -3.3114 2.9940", "3.3114 -3.3114 -2.9940"], "supercell_matrix": [[-3, -2, -2], [2, 0, -1], [0, -1, 2]], "nearest_image_Å": 13.8}, "run_times": ["r²SCAN relaxation in VASP, with core levels and a triplet's single point (179 atoms): 1,350 s on 16 vCPUs (AMD EPYC).", "r²SCAN relaxation of the perfect cell in VASP, with core levels (180 atoms): 726 s on 16 vCPUs (AMD EPYC).", "r²SCAN single point in VASP, and its Bader charges in critic2, 2 runs (179 to 180 atoms): 317 to 509 s each on 16 vCPUs (AMD EPYC, Intel Xeon).", "r²SCAN single points without a core hole and with each, in VASP, from a semilocal warm-up, 4 runs (179 to 180 atoms): 454 to 1,847 s each on 16 vCPUs (AMD EPYC).", "HSE06 single point without a core hole, in VASP, from a semilocal warm-up, 2 runs (179 to 180 atoms): 1,585 to 2,102 s each on 16 vCPUs (AMD EPYC).", "HSE06 single point with a core hole, in VASP, from a semilocal warm-up, 6 runs (179 to 180 atoms): 1,510 to 2,381 s each on 16 vCPUs (AMD EPYC).", "PBEsol single points without a core hole and with each, in VASP, from a semilocal warm-up, 4 runs (179 to 180 atoms): 409 to 640 s each on 16 vCPUs (AMD EPYC).", "PBEsol single point without a core hole, in VASP, from a semilocal warm-up (180 atoms): 254 s on 16 vCPUs (AMD EPYC)."]}